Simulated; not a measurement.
{"formula": "K5AgP2", "space_group": "P6_3/mmc", "property": "effective masses", "method": {"name": "r²SCAN+rVV10 without spin–orbit coupling or phonons, as the bare bands' conductivity masses, averaged over each edge's carriers at 300 K", "program": "The DFT code and BoltzTraP2 26.3.1", "known_error": "We have no test on bands as narrow as its holes', whose masses depend strongly on the functional, and whose real carriers often hop as small polarons, while in our tests the electrons' masses of 12 semiconductors were 8% off HSE06's."}, "notes": ["A carrier's mass is the harmonic mean over directions.", "The distance to the next band is the least at one k-point, among the states within 0.1 eV of the edge."], "caution": "The crystal's structure or ground state is in some doubt; see the notes after the results.", "values": {"electron_mass_mₑ": 0.28, "electron_masses_by_direction_mₑ": {"in the ab plane": 0.34, "along c": 0.21}, "electron_density_of_states_mass_mₑ": 0.29, "effective_density_of_conduction_states_at_300_K_per_cm3": 3.9e+18, "conduction_bottom_at": "Γ", "distance_to_the_next_conduction_band_eV": 0.76, "hole_mass_mₑ": 3.5, "hole_masses_by_direction_mₑ": {"in the ab plane": 2.6, "along c": 12}, "hole_density_of_states_mass_mₑ": 10, "effective_density_of_valence_states_at_300_K_per_cm3": 7.9e+20, "valence_top_at": "M", "distance_to_the_next_valence_band_eV": 0.0}, "structure": {"cell": {"a": 5.619, "c": 18.749}, "sites": [["K", "2c", "1/3", "2/3", 0.25], ["K", "4e", 0, 0, 0.1423], ["K", "4f", "1/3", "2/3", 0.0499], ["Ag", "2d", "1/3", "2/3", 0.75], ["P", "4f", "1/3", "2/3", 0.6217]], "relaxed_in": "r²SCAN+rVV10", "starting_structure": "a calculated one from the Alexandria database"}, "ground_state": {"method": "r²SCAN+rVV10", "program": "dft", "energy_above_hull_meV_per_atom": 3, "magnetic_order": "none"}, "notes_on_the_results": {"notes": ["The remaining notes are on the crystal's structure and ground state.", "At its size, the gap in r²SCAN+rVV10 is typically 20 to 40% too narrow, by our tests, and can be under half the real one."]}, "run_times": {"this_property": ["r²SCAN+rVV10 single point with band energies, 6 runs (16 atoms, 72 k-points): from 5 s (bands at 20 k-points) to 52 s (bands at 320 k-points) on 16 vCPUs, summing to 1.9 min.", "BoltzTraP2, band interpolation and Boltzmann transport (16 atoms, 6 bands, 127 irreducible k-points): 12 s on 4 vCPUs (Intel Xeon).", "Together these used 30 vCPU-minutes."]}}